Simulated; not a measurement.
{"material": "amorphous Al₃₈In₃₆Sn₂₆ oxide", "family": "amorphous oxide semiconductors", "design": {"base": "In", "second": "Al", "second_percent": 38, "third": "Sn", "third_percent": 26, "fourth": null, "fourth_percent": 0}, "nominal_atomic_percent": {"Al": 14.45, "In": 13.69, "O": 61.98, "Sn": 9.89}, "method": "One cell of this glass, which learned potentials quenched from the melt and DFT then relaxed. One cell's values scatter about the glass's. Springs kept the hot anions from pairing. So fast a quench leaves more disorder than a real glass has, and the composition may really crystallise or unmix. VASP then calculated the cells in r²SCAN+rVV10 at one k-point, without spin. A cell counts as relaxed if no force is over 0.15 eV/Å. A learned potential proposes how the ions follow a strain or a field, and directions in which it slides are pinned. That can leave one cell's modulus a fifth too high. The moduli are Voigt's averages, an upper bound. Neighbours are counted within 1.32 times the cation's usual distance to its three nearest anions, and their means are over the cations. The mean bond length averages each kind of bond's median. The formation energy is from the elements' crystals and molecules, whose runs had their own cutoff and k-meshes, with no correction. The electrons' responses are plain r²SCAN's. The spectrum is of independent electrons on a finer mesh, with the empty bands raised by HSE06's shift. Tauc's line is fitted where α is 30,000 to 200,000 per cm, and no gap is given where it ends well below the cells' lowest transitions. The index is at 633 nm, from ε∞ in a finite field, with that spectrum's dispersion.", "check_against_measurements": {"summary": "Against measurements on dense films and bulk glasses of oxides and oxynitrides, this method's mean error, and its root-mean-square error in a change, were: density 1% low and 5% (45 cases); Young's modulus 18% low and 21% (29 cases); index 1% high and 3% (34 cases); dielectric constant κ 3% low and 37% (76 cases); Tauc gap 13% low and 23% (31 cases, and 1 with no value). Over amorphous materials of all sorts, they were 1% high and 2% for 50 bond lengths, and 1% high and 13% for 53 coordination numbers. No formation energy or thermal conductivity was compared.", "properties": {"density": {"bar": "met", "least_change_taken_as_resolved": "12%"}, "Young's modulus": {"bar": "missed, with an error in a change of 21% (23% among films), against a bar of 11% and 64% for predicting no change", "least_change_taken_as_resolved": "26%"}, "refractive index": {"bar": "missed, with an error in a change of 4.1% among films, against a bar of 3.5% and 19% for predicting no change", "least_change_taken_as_resolved": "7%"}, "dielectric constant κ": {"bar": "missed, with an error in a change of 37% (45% among films), against a bar of 15% and 90% for predicting no change", "least_change_taken_as_resolved": "57%"}, "mean bond length": {"bar": "missed, with an error in a change of 2.7% among films, against a bar of 2% and 22% for predicting no change", "least_change_taken_as_resolved": "4%"}, "mean coordination number": {"bar": "missed, with an error in a change of 13% (15% among films), against a bar of 10% and 69% for predicting no change", "least_change_taken_as_resolved": "17%"}}}, "atoms_in_the_cell": {"Al": 15, "In": 13, "O": 62, "Sn": 10}, "density_g_per_cm3": 5.695, "youngs_modulus_gpa": 138.775, "mean_coordination": 5.421, "mean_bond_length_angstrom": 2.018, "formation_energy_ev_per_atom": -2.337, "bulk_modulus_gpa": 138.084, "shear_modulus_gpa": 52.073, "failures": [], "structure_from_the_learned_potential": {"cubic_cell_side_angstrom": 10.603, "positions_angstrom": {"Al": [[8.512, 7.066, 2.325], [10.408, 0.67, 5.051], [10.17, 8.733, 4.749], [7.679, 10.145, 6.678], [2.456, 7.649, 1.613], [4.174, 5.187, 0.498], [1.559, 5.012, 8.684], [1.872, 7.029, 5.988], [9.437, 6.153, 4.784], [3.88, 2.951, 3.086], [7.807, 0.991, 4.201], [6.859, 1.924, 1.419], [6.866, 6.13, 0.11], [5.447, 6.771, 2.6], [10.442, 9.645, 7.888]], "In": [[7.487, 9.023, 10.512], [1.789, 2.575, 0.922], [9.615, 3.299, 3.399], [2.192, 9.995, 10.318], [2.356, 10.291, 6.624], [4.534, 5.027, 5.906], [5.226, 9.977, 2.443], [4.964, 8.659, 5.583], [9.224, 3.797, 6.842], [1.613, 3.21, 5.931], [4.857, 1.443, 5.875], [7.098, 6.701, 7.442], [9.883, 10.355, 1.842]], "O": [[3.165, 4.324, 7.472], [5.719, 10.046, 0.395], [8.307, 5.462, 3.359], [5.231, 1.986, 7.996], [1.242, 6.772, 2.488], [9.002, 6.026, 0.921], [2.8, 8.501, 5.632], [4.615, 3.696, 10.015], [0.043, 5.418, 9.682], [5.557, 2.734, 2.348], [8.684, 0.087, 0.193], [7.625, 4.681, 9.877], [0.008, 4.811, 4.402], [3.515, 0.976, 9.832], [3.208, 4.225, 1.852], [6.778, 1.958, 10.257], [6.153, 4.765, 7.314], [2.201, 3.274, 3.939], [9.007, 7.708, 3.892], [1.979, 6.716, 7.746], [4.488, 10.213, 7.03], [2.811, 1.762, 6.908], [2.766, 5.722, 9.966], [5.24, 6.242, 9.926], [8.848, 10.237, 5.057], [0.491, 9.563, 3.443], [4.839, 6.991, 6.995], [7.884, 2.669, 7.874], [2.666, 5.756, 5.015], [0.202, 7.216, 5.463], [9.305, 8.403, 1.234], [1.32, 10.309, 8.476], [10.209, 2.324, 5.691], [1.438, 8.103, 0.216], [3.197, 1.559, 2.197], [7.736, 2.858, 4.369], [7.549, 7.27, 9.453], [3.095, 9.315, 1.91], [6.962, 10.291, 8.534], [0.286, 9.709, 6.158], [9.852, 2.47, 9.947], [3.939, 6.741, 1.642], [1.585, 0.866, 4.848], [4.671, 3.176, 4.76], [9.854, 8.353, 8.822], [4.164, 0.052, 4.207], [0.299, 3.84, 1.748], [7.063, 0.551, 2.611], [5.952, 5.225, 1.499], [9.611, 1.205, 3.385], [6.892, 7.462, 1.558], [3.812, 8.888, 9.338], [5.418, 8.263, 3.591], [1.781, 3.297, 9.602], [5.54, 5.624, 4.043], [9.132, 0.187, 7.653], [7.032, 8.519, 6.4], [1.102, 0.532, 1.188], [0.555, 4.32, 7.32], [8.558, 5.676, 6.252], [6.734, 0.638, 5.614], [8.144, 3.189, 1.715]], "Sn": [[3.399, 2.681, 8.667], [9.4, 4.147, 0.241], [3.766, 6.984, 8.743], [2.286, 0.051, 3.188], [1.739, 5.082, 3.261], [5.056, 10.542, 9.048], [6.705, 4.203, 3.204], [6.309, 3.532, 8.896], [10.275, 7.255, 10.364], [8.441, 1.269, 9.22]]}}, "structure_relaxed_by_dft": {"cubic_cell_side_angstrom": 10.593, "positions_angstrom": {"Al": [[8.492, 7.058, 2.331], [10.396, 0.675, 5.063], [10.162, 8.726, 4.743], [7.67, 10.13, 6.672], [2.445, 7.634, 1.595], [4.175, 5.179, 0.501], [1.557, 5.021, 8.681], [1.865, 7.017, 5.984], [9.424, 6.15, 4.784], [3.877, 2.934, 3.078], [7.803, 0.979, 4.197], [6.861, 1.918, 1.417], [6.87, 6.122, 0.119], [5.437, 6.772, 2.601], [10.437, 9.639, 7.874]], "In": [[7.471, 9.025, 10.505], [1.8, 2.561, 0.911], [9.612, 3.286, 3.399], [2.187, 9.989, 10.309], [2.362, 10.286, 6.606], [4.531, 5.033, 5.905], [5.216, 9.97, 2.437], [4.964, 8.647, 5.583], [9.217, 3.802, 6.855], [1.616, 3.234, 5.915], [4.854, 1.45, 5.869], [7.095, 6.691, 7.455], [9.869, 10.341, 1.848]], "O": [[3.169, 4.339, 7.474], [5.71, 10.058, 0.396], [8.29, 5.457, 3.367], [5.226, 1.985, 7.99], [1.219, 6.746, 2.447], [8.971, 6.016, 0.926], [2.798, 8.484, 5.618], [4.612, 3.696, 10.007], [0.042, 5.419, 9.68], [5.557, 2.72, 2.346], [8.702, 0.078, 0.178], [7.625, 4.678, 9.865], [0.007, 4.811, 4.39], [3.503, 0.987, 9.828], [3.217, 4.211, 1.848], [6.782, 1.952, 10.247], [6.153, 4.757, 7.306], [2.188, 3.255, 3.917], [8.993, 7.705, 3.888], [1.978, 6.714, 7.743], [4.486, 10.201, 7.03], [2.806, 1.774, 6.894], [2.762, 5.728, 9.969], [5.245, 6.236, 9.915], [8.841, 10.219, 5.051], [0.496, 9.541, 3.433], [4.835, 6.984, 6.993], [7.874, 2.662, 7.863], [2.644, 5.731, 5.008], [0.198, 7.208, 5.458], [9.288, 8.391, 1.241], [1.321, 10.312, 8.465], [10.196, 2.329, 5.691], [1.424, 8.102, 0.208], [3.205, 1.536, 2.193], [7.723, 2.844, 4.362], [7.557, 7.267, 9.459], [3.092, 9.293, 1.906], [6.955, 10.281, 8.522], [0.291, 9.704, 6.148], [9.85, 2.475, 9.92], [3.929, 6.726, 1.649], [1.579, 0.864, 4.839], [4.661, 3.182, 4.745], [9.851, 8.337, 8.797], [4.16, 0.052, 4.207], [0.31, 3.833, 1.744], [7.069, 0.539, 2.601], [5.948, 5.219, 1.504], [9.604, 1.196, 3.39], [6.872, 7.46, 1.561], [3.816, 8.887, 9.332], [5.411, 8.261, 3.59], [1.779, 3.31, 9.594], [5.535, 5.63, 4.048], [9.125, 0.188, 7.634], [7.029, 8.501, 6.402], [1.092, 0.535, 1.187], [0.557, 4.329, 7.316], [8.553, 5.678, 6.26], [6.726, 0.632, 5.605], [8.148, 3.179, 1.712]], "Sn": [[3.394, 2.687, 8.655], [9.401, 4.143, 0.244], [3.764, 6.983, 8.74], [2.28, 0.038, 3.186], [1.73, 5.067, 3.233], [5.05, 10.548, 9.04], [6.69, 4.194, 3.212], [6.306, 3.528, 8.889], [10.248, 7.255, 10.358], [8.44, 1.268, 9.206]]}}, "run_times": ["melt and quench on the learned potential PET-MAD-S 1.6 (with VASP's single points, to correct its pressure), 6 runs (97 to 100 atoms): 2,379 to 4,351 s each on 16 vCPUs (AMD EPYC, Intel Xeon).", "r²SCAN+rVV10 relaxation in VASP, 6 runs (97 to 100 atoms): 355 to 709 s each on 16 vCPUs (AMD EPYC, Intel Xeon).", "r²SCAN response to a field in VASP, 4 runs (100 atoms): 1,707 to 3,138 s each on 16 vCPUs (AMD EPYC).", "r²SCAN+rVV10 force constants in VASP, 4 runs (100 atoms): 747 to 1,174 s each on 16 vCPUs (AMD EPYC).", "r²SCAN+rVV10 elastic constants in VASP, 6 runs (97 to 100 atoms): 931 to 1,755 s each on 16 vCPUs (AMD EPYC, Intel Xeon).", "HSE06 levels in VASP, 4 runs (100 atoms): 103 to 471 s each on 16 vCPUs (AMD EPYC, Intel Xeon).", "r²SCAN optical spectrum in VASP, 4 runs (100 atoms): 827 to 2,564 s each on 16 vCPUs (AMD EPYC, Intel Xeon)."]}